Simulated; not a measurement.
{"formula": "AlAsS4", "space_group": "P222", "property": "refractive index and optical absorption", "method": {"name": "r²SCAN+rVV10 by independent particles, moved to HSE06's gap, without excitons, local fields, phonons or spin–orbit coupling", "program": "dft", "known_error": "In our tests on 54 crystals with direct gaps over 1.2 eV, it missed the refractive index measured below the gap by 3% on average, while Abbe numbers were about a quarter too high, and absorption near the edge was often only half the measured."}, "notes": ["Local fields would lower the index and the absorption most for light polarised perpendicular to its chains.", "The onsets share the error of HSE06's gap. In our tests on 150 semiconductors to which it gave 1 to 4 eV, HSE06 missed the measured gap by 0.3 eV on average, and was up to about 1 eV too narrow in ionic ones.", "Coordinates of k are in the reciprocal axes of the conventional cell.", "The remaining notes are on the crystal's structure and ground state.", "The gap in r²SCAN+rVV10 is typically 20 to 30% too narrow, by our tests."], "caution": "The crystal's structure or ground state is in some doubt; see the notes after the results.", "values": {"refractive_index_at_long_wavelengths": 2.16, "electronic_permittivity": 4.68, "refractive_index_at_589_nm": 2.25, "refractive_index_at_589_nm_by_polarisation": {"along a": 2.3, "along b": 2.28, "along c": 2.18}, "birefringence_at_long_wavelengths": 0.118, "birefringence_at_589_nm": 0.123, "abbe_number": 16, "onset_of_direct_absorption_at_1_per_μm_eV": 3.21, "onset_above_band_gap_eV": 0.24, "onset_of_direct_absorption_at_10_per_μm_eV": 3.71, "direct_absorption_at_589_nm_per_μm": 0, "efficiency_of_an_ideal_solar_cell_0.5_μm_thick_by_direct_absorption_percent": 2.6}, "structure": {"cell": {"a": 5.842, "b": 5.842, "c": 9.008}, "sites": [["Al", "1a", 0, 0, 0], ["Al", "1g", 0, 0.5, 0.5], ["As", "1b", 0.5, 0, 0], ["As", "1d", 0, 0, 0.5], ["S", "4u", 0.211, 0.2409, 0.374], ["S", "4u", 0.2609, 0.2154, 0.8768]], "relaxed_in": "r²SCAN+rVV10", "starting_structure": "a calculated one from the Alexandria database"}, "ground_state": {"method": "r²SCAN+rVV10", "program": "dft", "energy_above_hull_meV_per_atom": 106, "magnetic_order": "none"}, "notes_on_the_results": {"notes": ["Every transition is moved up by 0.86 eV, which makes the least direct gap 3.07 eV, as in HSE06. The band gap in HSE06 is 2.97 eV, and without phonons nothing is absorbed between the two.", "The transition across r²SCAN+rVV10's least direct gap, at the zone-boundary point k = (0, 0.5, 0), is weak: its Kane energy 2|p|²/m is 0.03 eV, as a mean over polarisations (0.09 along a, 0.00 along b and 0.00 along c). The first transition at that point whose mean Kane energy is 1 eV or more lies 2.57 eV higher.", "Some polarisation reaches 1 per μm at 3.19 eV, and at 3.41 eV all of them do, a spread of 0.22 eV. By axis, it is first reached at 3.41 eV along a, 3.26 eV along b and 3.19 eV along c.", "Up to 10 eV, the mean ε₂, smoothed by 0.1 eV, has peaks of 1.7 at 4.2 eV, 6.0 at 6.5 eV, 8.2 at 7.8 eV and 7.9 at 9.7 eV.", "Sunlight (AM1.5G) offers 2.0 mA/cm² above the band gap of 2.97 eV, of which a film 500 nm thick on a mirror, with no reflection at its front, absorbs 1.1 by direct transitions. With only the radiative loss of a perfect absorber with that gap, a film's efficiency would be 2.6%.", "The remaining notes are on the crystal's structure and ground state.", "The crystal's relaxation moved far from the starting structure.", "Another structure of this formula, one built by analogy with a form of AlPS₄, in space group P-42c, lies 19 meV per atom below the crystal."]}, "run_times": {"this_property": ["HSE06 single point with band energies (12 atoms, 32 k-points, bands at 2 k-points): 20 s on 16 vCPUs (Intel Xeon).", "r²SCAN+rVV10 single point with independent-particle optics (12 atoms, 75 k-points, 98 bands, k·p interpolation between the k-points): 64 s on 4 vCPUs (Intel Xeon).", "r²SCAN+rVV10 single point with independent-particle optics (12 atoms, 75 k-points, 1 k-point for the optics, 22 empty bands): 26 s on 4 vCPUs (AMD EPYC).", "Together these used 11 vCPU-minutes."]}}